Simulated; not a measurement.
{"formula": "La2FeGa2Ge4", "space_group": "I4/mmm", "property": "altermagnetism and spin splitting", "method": {"name": "r²SCAN", "program": "dft", "known_error": "Its classing of a given order agreed with a second analysis for all 137 antiferromagnets in our tests, so it is as sure as the calculated order and structure."}, "notes": ["The remaining notes are on the crystal's structure and ground state.", "r²SCAN puts the magnetic metals Cr, Fe and Co too low in energy beside many of their compounds, so one that has been made can seem unstable, most of all where that element is among its competing phases.", "r²SCAN can give a metal moments that are too large, or that the real one lacks, and can choose the wrong order."], "caution": "The crystal's structure or ground state is in some doubt; see the notes after the results.", "structure": {"cell": {"a": 6.361, "c": 8.967}, "sites": [["La", "4d", 0, 0.5, 0.25], ["Fe", "2a", 0, 0, 0], ["Ga", "4e", 0, 0, 0.2862], ["Ge", "8h", 0.284, 0.284, 0]], "relaxed_in": "r²SCAN", "starting_structure": "a calculated one from the Alexandria database"}, "values": {"is_altermagnet": false, "largest_spin_moment_within_a_sphere_μB": 2.83}, "ground_state": {"method": "r²SCAN", "program": "dft", "energy_above_hull_meV_per_atom": 111, "magnetic_order": "antiferromagnetic"}, "notes_on_the_results": {"notes": ["In the calculated order, spins are opposed in 2/3 of the Fe–Fe pairs at 6.35 Å and in none at 8.97 Å. The real crystal's pattern can be another.", "It isn't an altermagnet, since a translation takes one spin's atoms to the other's, which makes the two spins' bands the same at every k-point. None of the orders that were searched is one.", "The remaining notes are on the crystal's structure and ground state.", "In its magnetic order, a distortion strains the crystal by up to 0.3%, which is averaged out in the structure that is given."]}}